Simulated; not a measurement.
{"formula": "YPd2Pb", "space_group": "Fm-3m", "property": "phonon-limited electrical resistivity", "method": {"name": "An attempt at harmonic phonons and their coupling to the electrons by linear response in r²SCAN, without spin–orbit coupling, and then at the Boltzmann equation, whose result our own script scales to the converged plasma energy", "program": "dft", "known_error": "In our tests, several metals that have been made had an imaginary phonon in PBEsol, and of the 48 that didn't, three had one in r²SCAN."}, "notes": ["The DFT code relaxed the crystal again in r²SCAN, where its volume is the same. Linear response gave its harmonic phonons and their coupling to the electrons, on a mesh that stands for a supercell 12 Å wide. The electrons' smearing of 0.4 eV, with which the phonons were calculated, can hide a weak charge-density wave.", "Spin–orbit coupling is left out, which may matter with Pb."], "caution": "Some of these results are doubtful; see the notes after them.", "structure": {"cell": {"a": 6.842}, "sites": [["Y", "4a", 0, 0, 0], ["Pd", "8c", 0.25, 0.25, 0.25], ["Pb", "4b", 0.5, 0.5, 0.5]], "relaxed_in": "r²SCAN", "starting_structure": "a measured one from the Crystallography Open Database"}, "values": {"resistivity_300K_microohm_cm": null}, "measured": ["The measured resistivity is 74.38 μΩ cm, of which 17.93 μΩ cm remains at 5 K, at 300 K, by a four-probe measurement, on a slice of an ingot (Johnson, thesis, 1984).", "A measured resistivity includes scattering by defects, and in a magnet by spins."], "ground_state": {"method": "r²SCAN", "program": "dft", "energy_above_hull_meV_per_atom": 11, "magnetic_order": "none"}, "notes_on_the_results": {"notes": ["No value is given. In r²SCAN it has an imaginary harmonic phonon, of 1.9i meV at q = (0.67, 0.67, 0) in the reciprocal axes of the cell that is given, which is small enough to be an error of the meshes or the functional. In that phonon, Pd has 77% of the atoms' mean square displacement, Pb 12% and Y 11%. Of the mean square motion between Pd and its nearest neighbours (Pb and Y), 7% is along the bonds and the rest across them.", "The run's numbers follow all the same. They may be far off.", "By the Boltzmann equation, phonons give a perfect crystal 47.3 μΩ cm at 300 K.", "Carriers, in r²SCAN: a plasma energy of 5.07 eV, 0.46 states per eV per atom at the Fermi level, and a root mean square speed of 0.66 × 10⁶ m/s.", "Scattering: λ = 1.05, and λ_tr = 1.08 with each collision counted by how much it turns the current. Half of λ_tr comes from phonons under 5.1 meV. The lifetime, by Drude's formula, is 4.02 fs.", "In μΩ cm, the resistivity is 1207 λ_tr over the square of the plasma energy in eV, times 0.99 for how fully 300 K excites the phonons, and times 0.94 for the rest: the current favours the states that scatter least, and the bands change within kT of the Fermi level. With only the temperature and the phonons' excitation changed, as in Ziman's formula, it rises by 0.338% per K at 300 K, and falls to 11 μΩ cm at 77 K, where that formula errs high.", "The mean free path, weighted by the current, is 3.57 nm. A square wire 8 nm wide would have 66.7 μΩ cm, if its walls scatter every electron diffusely.", "By Drude's formula, the resistivity is scaled from the plasma energy on the Fermi surface's mesh to the converged one. The mean free path isn't scaled, and its change with the mesh isn't given. With an eighth of the points on the mesh for the Fermi surface, the resistivity comes out 8% higher, and the wire's differs by 15%. That is usually mostly the coarser mesh's own error, and no error bar. The full mesh's density of states is within 3% of the converged one. These numbers are from a first run, since a second, on a wider mesh of phonons, gave none. The phonons were calculated directly at only some of the wavevectors that would double the primitive cell, so an instability there could be missed. They are only interpolated at q = (0.5, 0.5, 0.5) in the reciprocal axes of the cell that is given. The usual correction of the interpolated phonons, from the Fermi surface's mesh, couldn't be had, so they are interpolated plainly, which can put λ a fifth or more off."]}, "run_times": {"this_property": ["r²SCAN single point (4 atoms, 5×5×5 k-mesh): 2 s on 4 vCPUs (AMD EPYC).", "r²SCAN relaxation, 2 runs (4 atoms, 4 steps): 4 s (8×8×8 k-mesh) and 18 s (14×14×14 k-mesh) on 4 vCPUs (AMD EPYC).", "r²SCAN DFPT electron–phonon coupling with its ground state, Boltzmann resistivity and Eliashberg equations (4 atoms, 432 k-points, 16-point q-mesh, 8,192-point fine k- and q-mesh): 6.3 min on 16 vCPUs (AMD EPYC).", "r²SCAN DFPT electron–phonon coupling with its ground state, Boltzmann resistivity and Eliashberg equations, stopped early after an imaginary phonon (4 atoms, 9×9×9 k-mesh, 3×3×3 q-mesh): 7.1 min on 16 vCPUs (AMD EPYC).", "Together these used 3.6 vCPU-hours."]}}